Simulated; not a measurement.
{"formula": "Tl2Hg2PdBr8", "space_group": "C2/m", "property": "electric field gradients and quadrupole couplings", "method": {"name": "r²SCAN+rVV10", "program": "dft", "known_error": "These runs use's own PAW data, which differ from the ground state's."}, "notes": ["The gradients are for atoms at rest. Vzz is the tensor's principal value of largest size. A coupling is the size of eQVzz/h, for the isotope's tabulated quadrupole moment Q (Stone, IAEA, INDC(NDS)-0833, 2021). A site's number counts its element's sites in the structure's order.", "Spin–orbit coupling is left out, which can move the gradients at and beside Tl and Hg. In our tests it moved some heavy elements' by next to nothing, and Bi's in Bi₂Se₃ by over half.", "We haven't compared a gradient at Tl and Hg with measurement, so the known error doesn't cover it.", "The remaining notes are on the crystal's structure and ground state.", "In our tests on compounds of Rh, Ir, Pd, Pt or Au with oxygen or a halogen, the gap in r²SCAN+rVV10 was typically 30 to 50% narrower than HSE06's, which may itself be too wide."], "caution": "The crystal's structure or ground state is in some doubt; see the notes after the results.", "values": {"sites": {"Tl": {"Vzz_1e21_V_per_m2": -3.67, "asymmetry": 0.51}, "Hg": {"Vzz_1e21_V_per_m2": -48.3, "asymmetry": 0.29, "Vzz_axis": "towards a neighbouring Br", "isotope": "201Hg", "quadrupole_coupling_size_MHz": 452, "highest_NQR_line_MHz": 229}, "Pd": {"Vzz_1e21_V_per_m2": null}, "Br1": {"Vzz_1e21_V_per_m2": 44.1, "asymmetry": 0.08, "isotope": "79Br", "quadrupole_coupling_size_MHz": 329, "highest_NQR_line_MHz": 165}, "Br2": {"Vzz_1e21_V_per_m2": 46.1, "asymmetry": 0.08, "isotope": "79Br", "quadrupole_coupling_size_MHz": 344, "highest_NQR_line_MHz": 172}, "Br3": {"Vzz_1e21_V_per_m2": 30.5, "asymmetry": 0.25, "isotope": "79Br", "quadrupole_coupling_size_MHz": 227, "highest_NQR_line_MHz": 115}}}, "structure": {"cell": {"a": 11.739, "b": 7.005, "c": 9.933, "beta": 107.81}, "sites": [["Tl", "4i", 0.4005, 0, 0.1661], ["Hg", "4i", 0.1337, 0, 0.4009], ["Pd", "2a", 0, 0, 0], ["Br", "4i", 0.0873, 0, 0.6992], ["Br", "4i", 0.3536, 0, 0.5058], ["Br", "8j", 0.141, 0.2439, 0.1283]], "relaxed_in": "r²SCAN+rVV10", "starting_structure": "a calculated one, made by putting other elements into a structure from the Materials Project or the Crystallography Open Database and relaxing it with the learned potential PET-OMat"}, "ground_state": {"method": "r²SCAN+rVV10", "program": "dft", "energy_above_hull_meV_per_atom": 0, "magnetic_order": "none"}, "notes_on_the_results": {"notes": ["In 10²¹ V/m², Vzz comes out as −19.7 (asymmetry 0.01) at Pd. That isn't given as a value, since it's what is left of large parts that cancel, on which our codes have disagreed.", "The remaining notes are on the crystal's structure and ground state.", "The crystal's strongest bonds, judged by their lengths, formed layers before its relaxation, and now form a three-dimensional network."]}, "run_times": {"this_property": ["r²SCAN+rVV10 single point with electric field gradients (13 atoms, 108 k-points): 51 s on 4 vCPUs (Intel Xeon)."]}}